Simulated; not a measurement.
{"formula": "BaNi(CO3)2", "space_group": "R-3", "property": "electric field gradients and quadrupole couplings", "method": {"name": "r²SCAN+U (U = 2.4 eV on Ni)", "program": "our DFT code", "known_error": "In our tests on 74 crystals, none a known magnet or with a U, 83 quadrupole couplings lay typically 10% from the measured ones, but small ones can be far off, and in four salts with nearly degenerate d orbitals Fe's Mössbauer splittings were mostly 1.6 to 3 times too large."}, "notes": ["The gradients are for atoms at rest. Vzz is the tensor's principal value of largest size. A coupling is the size of eQVzz/h, for the isotope's tabulated quadrupole moment Q (Stone, IAEA, INDC(NDS)-0833, 2021).", "The gradient at Ni is less sure than the known error says. In our repeats of gradients over 0.3 × 10²¹ V/m² that passed our other checks, our DFT code's and VASP's sizes differed by over a quarter at 17 of 48 sites of Ni and 12 of 44 of Ir, against 4% of all others.", "The gradients are those of the magnetic state, whose order, uneven filling of the orbitals or slight distortion can give a site a gradient or an asymmetry that the structure's symmetry forbids. Where it makes a site's atoms differ, the largest is given. An NQR line leaves out the hyperfine field of that order, which would split it.", "The remaining notes are on the crystal's structure and ground state.", "In our tests on oxides of divalent Mn or Ni, the gap in r²SCAN with a U was mostly too narrow, by up to 1.8 eV.", "r²SCAN+U can choose the wrong magnetic order, or give one to a crystal that really has none."], "caution": "Some of these results are doubtful; see the notes after them.", "structure": {"cell": {"a": 4.982, "c": 17.132}, "sites": [["Ba", "3a", 0, 0, 0], ["Ni", "3b", 0, 0, 0.5], ["C", "6c", 0, 0, 0.2353], ["O", "18f", 0.0791, 0.2883, 0.238]], "relaxed_in": "r²SCAN+U (U = 2.4 eV on Ni)", "starting_structure": "a guess, made by putting other elements into a known structure and scaling its cell"}, "values": {"sites": {"Ba": {"Vzz_1e21_V_per_m2": -4.63, "asymmetry": 0.0, "isotope": "137Ba", "quadrupole_coupling_size_MHz": 26.4, "highest_NQR_line_MHz": 13.2}, "Ni": {"Vzz_1e21_V_per_m2": 0.43, "asymmetry": 0.12, "isotope": "61Ni", "quadrupole_coupling_size_MHz": 1.66, "highest_NQR_line_MHz": 0.834}, "C": {"Vzz_1e21_V_per_m2": 2.98, "asymmetry": 0.0}, "O": {"Vzz_1e21_V_per_m2": -12.8, "asymmetry": 0.96, "Vzz_axis": "at right angles to c", "isotope": "17O", "quadrupole_coupling_size_MHz": 7.92, "highest_NQR_line_MHz": 2.11}}}, "ground_state": {"method": "r²SCAN+U", "program": "our DFT code", "energy_above_hull_meV_per_atom": 34, "magnetic_order": "antiferromagnetic"}, "notes_on_the_results": {"notes": ["By Löwdin's projections, O's p orbital along the axis of Vzz holds 1.83 electrons, and the two across it 1.54 each on average. These counts move charge from anions to cations, so they compare only between sites with like neighbours, and to about 0.03 electron. In our tests such counts followed large changes of a gradient, but not always those of about 10%.", "Where the asymmetry is near 1, Vzz's sign and axis say little."]}, "run_times": {"this_property": ["Our DFT code, r²SCAN+U single point with electric field gradients (20 atoms, 200 k-points, spin-polarised): 43 s on 16 vCPUs (Intel Xeon).", "Our DFT code, r²SCAN+U single point (20 atoms, 200 k-points, spin-polarised): 49 s on 16 vCPUs (Intel Xeon).", "Together these used 25 vCPU-minutes."]}}